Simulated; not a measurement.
{"material": "amorphous Ge₄₁Ga₁₅Se₂₂Te₂₂", "family": "selector and phase-change alloys", "design": {"base": "Ge", "second": "Te", "second_percent": 22, "third": "Ga", "third_percent": 15, "fourth": "Se", "fourth_percent": 22}, "nominal_atomic_percent": {"Ga": 15.0, "Ge": 41.0, "Se": 22.0, "Te": 22.0}, "method": "One cell of this glass, which learned potentials quenched from the melt and DFT then relaxed. One cell's values scatter about the glass's. The melts were cooled under a load, which was chosen to bring six trial glasses near their measured densities. So fast a quench leaves more disorder than a real glass has, and the composition may really crystallise or unmix. VASP then calculated the cells in r²SCAN+rVV10 at one k-point, without spin. A cell counts as relaxed if no force is over 0.15 eV/Å. A learned potential proposes how the ions follow a strain or a field, and directions in which it slides are pinned. That can leave one cell's modulus a fifth too high. The moduli are Voigt's averages, an upper bound. Neighbours are counted within 0.4 Å of the sum of their covalent radii but not across four-membered rings, and their means are over the atoms. The mean bond length averages each kind of bond's median. The formation energy is from the elements' crystals and molecules, whose runs had their own cutoff and k-meshes, with no correction. The electrons' responses are plain r²SCAN's. The spectrum is of independent electrons on a finer mesh, with the empty bands raised by HSE06's shift. Tauc's line is fitted where α is 100,000 to 400,000 per cm. The index is at 1550 nm, from that spectrum alone. The index leaves out the defects' absorption, below the Tauc gap or under 0.25 eV in r²SCAN. A nearly gapless cell's index can be a fifth from the others'.", "check_against_measurements": {"summary": "Against measurements on chalcogenide films and glasses, this method's mean error, and its root-mean-square error in a change, were: density 3% low and 4% (32 cases, and 1 with no value); Young's modulus 14% low and 20% (32 cases); index 7% high and 11% (18 cases); dielectric constant κ 4% high and 24% (8 cases, and 2 with no value); Tauc gap 22% low and 29% (27 cases). Over amorphous materials of all sorts, they were 1% high and 2% for 50 bond lengths, and 1% high and 13% for 53 coordination numbers. Between like materials the Tauc gap did no better than predicting no change. There were too few cases to judge dielectric constant κ. No formation energy or thermal conductivity was compared.", "properties": {"density": {"bar": "met", "least_change_taken_as_resolved": "10%"}, "Young's modulus": {"bar": "missed, with an error in a change of 20%, against a bar of 13% and 44% for predicting no change", "least_change_taken_as_resolved": "22%"}, "refractive index": {"bar": "missed, with an error in a change of 11%, against a bar of 3.5% and 22% for predicting no change", "least_change_taken_as_resolved": "13%"}, "mean bond length": {"bar": "missed, with an error in a change of 2.7% among films, against a bar of 2% and 22% for predicting no change", "least_change_taken_as_resolved": "4%"}, "mean coordination number": {"bar": "missed, with an error in a change of 13% (15% among films), against a bar of 10% and 69% for predicting no change", "least_change_taken_as_resolved": "17%"}}, "failed": {"Tauc gap, between like materials": "an error in a change of 29%, against a bar of 9% and 24% for predicting no change"}}, "atoms_in_the_cell": {"Ga": 14, "Ge": 41, "Se": 22, "Te": 22}, "density_g_per_cm3": 5.209, "youngs_modulus_gpa": 36.921, "mean_coordination": 3.273, "mean_bond_length_angstrom": 2.562, "formation_energy_ev_per_atom": -0.125, "refractive_index": 4.068, "tauc_gap_ev": 0.444, "bulk_modulus_gpa": 30.163, "shear_modulus_gpa": 14.244, "hse06_gap_between_levels_at_gamma_ev": 0.398, "failures": ["It gave no response to a field. Its ε∞ was very uneven or far too large, as a level in the gap can make it, and is left out."], "structure_from_the_learned_potential": {"cubic_cell_side_angstrom": 13.941, "positions_angstrom": {"Ga": [[10.035, 3.921, 13.734], [2.398, 3.384, 12.424], [12.296, 9.157, 5.45], [9.962, 7.873, 13.001], [13.509, 2.635, 2.9], [1.928, 8.17, 9.085], [10.943, 3.107, 8.307], [11.639, 5.812, 3.697], [12.08, 13.934, 13.907], [4.259, 7.664, 5.645], [12.532, 6.311, 7.546], [12.995, 13.136, 4.078], [1.625, 11.868, 1.143], [13.909, 11.157, 11.553]], "Ge": [[2.781, 0.058, 4.143], [13.209, 5.543, 11.079], [6.165, 0.881, 4.479], [5.425, 9.06, 9.326], [3.622, 3.193, 1.794], [7.625, 4.2, 4.015], [13.491, 11.671, 7.825], [7.71, 10.31, 4.134], [0.282, 5.06, 6.154], [13.885, 3.702, 0.715], [0.953, 2.703, 6.631], [1.41, 2.023, 4.325], [12.954, 1.609, 12.265], [7.542, 2.182, 11.167], [2.084, 12.436, 8.134], [3.798, 9.475, 2.687], [6.248, 10.899, 6.074], [3.487, 13.629, 6.49], [12.584, 9.11, 11.216], [12.985, 1.783, 7.835], [6.774, 1.779, 1.209], [8.533, 1.906, 13.439], [7.952, 8.038, 2.776], [3.16, 10.298, 8.848], [7.238, 0.321, 8.231], [0.923, 6.866, 4.458], [3.996, 0.266, 11.872], [3.289, 9.285, 12.638], [9.44, 13.162, 8.783], [9.755, 11.216, 5.365], [2.408, 0.337, 9.787], [6.363, 6.026, 12.166], [5.703, 10.127, 13.086], [0.044, 1.109, 10.029], [5.508, 6.727, 8.301], [8.052, 11.167, 0.416], [12.668, 13.66, 6.488], [7.254, 2.819, 7.633], [12.284, 3.913, 12.763], [5.908, 13.311, 6.405], [4.52, 0.802, 2.439]], "Se": [[2.392, 11.155, 11.34], [12.796, 12.648, 10.0], [8.883, 5.772, 12.343], [9.292, 3.485, 6.591], [13.449, 6.862, 2.551], [11.24, 5.301, 9.311], [13.383, 11.847, 13.907], [12.392, 3.816, 4.811], [0.707, 8.929, 5.64], [5.775, 3.033, 5.686], [4.619, 2.558, 12.468], [10.959, 7.116, 5.652], [7.483, 12.131, 2.607], [1.083, 1.661, 13.676], [9.488, 9.178, 1.15], [2.961, 3.791, 4.047], [3.981, 10.027, 6.144], [1.274, 12.169, 3.58], [12.02, 0.728, 2.399], [3.22, 7.084, 3.537], [13.41, 8.262, 8.953], [6.677, 8.488, 11.406]], "Te": [[10.045, 9.579, 11.029], [6.057, 4.34, 1.611], [3.23, 2.01, 7.84], [10.971, 10.168, 7.462], [1.765, 9.218, 0.891], [6.425, 13.656, 10.702], [7.499, 10.238, 8.258], [12.575, 7.532, 13.284], [11.628, 10.872, 3.5], [9.587, 13.353, 13.301], [8.414, 1.62, 3.327], [5.681, 8.243, 1.115], [10.085, 1.526, 10.218], [1.285, 3.831, 10.139], [4.096, 12.7, 0.782], [2.95, 6.267, 7.495], [2.091, 5.195, 0.387], [6.296, 4.601, 9.623], [2.704, 7.086, 11.343], [10.018, 13.786, 6.125], [6.68, 6.842, 5.943], [9.694, 5.312, 2.071]]}}, "structure_relaxed_by_dft": {"cubic_cell_side_angstrom": 13.941, "positions_angstrom": {"Ga": [[10.075, 3.977, 13.684], [2.396, 3.543, 12.425], [12.3, 9.187, 5.389], [9.968, 7.885, 13.006], [13.512, 2.664, 2.906], [2.006, 8.233, 9.039], [10.937, 3.092, 8.227], [11.592, 5.826, 3.694], [12.078, 0.012, 13.875], [4.223, 7.573, 5.694], [12.541, 6.328, 7.541], [12.966, 13.146, 4.053], [1.584, 11.886, 1.162], [13.902, 11.247, 11.6]], "Ge": [[2.767, 13.938, 4.21], [13.207, 5.582, 11.033], [6.158, 0.853, 4.422], [5.435, 8.905, 9.501], [3.497, 3.167, 1.695], [7.552, 4.172, 3.935], [13.478, 11.638, 7.877], [7.652, 10.248, 4.122], [0.239, 5.06, 6.126], [13.907, 3.79, 0.738], [0.965, 2.721, 6.597], [1.416, 1.99, 4.307], [13.019, 1.636, 12.297], [7.675, 2.16, 11.101], [2.19, 12.375, 8.251], [3.756, 9.518, 2.733], [6.262, 10.858, 6.103], [3.481, 13.623, 6.57], [12.631, 9.168, 11.244], [12.994, 1.782, 7.801], [6.758, 1.613, 1.13], [8.574, 1.98, 13.432], [7.876, 7.954, 2.865], [3.368, 10.263, 8.617], [7.241, 0.282, 8.167], [0.915, 6.858, 4.468], [3.986, 0.471, 11.868], [3.247, 9.473, 12.641], [9.405, 13.037, 8.767], [9.698, 11.191, 5.384], [2.394, 0.372, 9.779], [6.406, 6.009, 12.302], [5.701, 10.104, 13.277], [0.017, 1.096, 10.029], [5.634, 6.585, 8.371], [8.154, 11.065, 0.406], [12.658, 13.629, 6.482], [7.286, 2.763, 7.542], [12.325, 3.95, 12.76], [5.891, 13.28, 6.361], [4.437, 0.794, 2.474]], "Se": [[2.332, 11.328, 11.355], [12.74, 12.716, 10.03], [8.937, 5.782, 12.287], [9.304, 3.504, 6.504], [13.437, 6.832, 2.568], [11.224, 5.28, 9.279], [13.325, 11.843, 0.028], [12.353, 3.835, 4.803], [0.707, 8.951, 5.592], [5.717, 2.991, 5.657], [4.64, 2.784, 12.306], [10.927, 7.176, 5.632], [7.466, 12.052, 2.559], [1.162, 1.753, 13.694], [9.468, 9.014, 1.215], [2.972, 3.784, 4.009], [3.972, 10.007, 6.1], [1.222, 12.131, 3.598], [12.016, 0.76, 2.367], [3.18, 7.066, 3.56], [13.469, 8.24, 8.968], [6.741, 8.458, 11.595]], "Te": [[10.096, 9.732, 11.165], [6.026, 4.214, 1.522], [3.228, 2.07, 7.852], [11.03, 10.172, 7.461], [1.742, 9.235, 0.918], [6.363, 13.731, 10.665], [7.453, 10.206, 8.333], [12.571, 7.543, 13.266], [11.55, 10.909, 3.471], [9.597, 13.406, 13.244], [8.426, 1.592, 3.275], [5.599, 8.142, 1.222], [10.109, 1.46, 10.126], [1.295, 3.899, 10.103], [4.074, 12.603, 0.838], [2.991, 6.206, 7.573], [2.028, 5.383, 0.335], [6.426, 4.343, 9.618], [2.738, 7.233, 11.373], [9.986, 13.759, 6.149], [6.673, 6.812, 5.925], [9.659, 5.237, 2.077]]}}, "run_times": ["melt and quench on a learned NEP in LAMMPS, and an anneal on PET-MAD-S 1.6, 6 runs (95 to 101 atoms): 1,058 to 1,464 s each on 4 vCPUs (AMD EPYC).", "r²SCAN+rVV10 relaxation in VASP, 6 runs (95 to 101 atoms): 540 to 1,262 s each on 16 vCPUs (AMD EPYC, Intel Xeon).", "r²SCAN response to a field in VASP, 4 runs (95 to 101 atoms): 1,774 to 3,638 s each on 16 vCPUs (AMD EPYC, Intel Xeon).", "r²SCAN+rVV10 force constants in VASP, 4 runs (95 to 101 atoms): 444 to 842 s each on 16 vCPUs (AMD EPYC, Intel Xeon).", "r²SCAN+rVV10 elastic constants in VASP, 6 runs (95 to 101 atoms): 754 to 1,937 s each on 16 vCPUs (AMD EPYC, Intel Xeon).", "HSE06 levels in VASP, 4 runs (95 to 101 atoms): 167 to 275 s each on 16 vCPUs (AMD EPYC, Intel Xeon).", "r²SCAN optical spectrum in VASP, 4 runs (95 to 101 atoms): 379 to 637 s each on 16 vCPUs (AMD EPYC, Intel Xeon)."]}